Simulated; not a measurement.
{"formula": "LaOs2B2", "space_group": "Fddd", "property": "Bader charges", "method": {"name": "r²SCAN, with Bader's analysis of the density", "program": "our DFT code", "known_error": "In our tests on over 100 crystals, our DFT code's and VASP's mean charges of an element differed by 0.01 e in the median, and by about 0.3 e at most, in perchlorates, where our DFT code's match a calculation with all the electrons."}, "notes": ["A Bader charge is not an oxidation state: in a salt it's usually smaller, and in an alloy it also counts how the atoms share the space.", "Our own script averages the atoms' charges, and gives any maximum of the density on a bond between two like atoms of a non-metal or metalloid to those atoms.", "Electrons between the atoms, as in an electride, count as an atom's unless the density has a maximum there.", "The values leave out spin–orbit coupling."], "values": {"mean_charges_e": {"La": 1.6, "Os": -0.55, "B": -0.25}, "mean_basin_volumes_Å3": {"La": 20.2, "Os": 19.2, "B": 9.2}}, "structure": {"origin_choice": 2, "cell": {"a": 6.581, "b": 9.183, "c": 10.181}, "sites": [["La", "8a", 0.125, 0.125, 0.125], ["Os", "16g", 0.125, 0.125, 0.4883], ["B", "16f", 0.125, 0.4442, 0.125]], "relaxed_in": "r²SCAN", "starting_structure": "a calculated one from the Materials Project"}, "ground_state": {"method": "r²SCAN", "program": "our DFT code", "energy_above_hull_meV_per_atom": 0, "magnetic_order": "none"}, "run_times": {"this_property": ["Our DFT code, r²SCAN single point with Bader charges (10 atoms, 576 k-points): 43 s on 4 vCPUs (AMD EPYC)."]}}